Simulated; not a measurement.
{"formula": "La3Mg3Ir2In", "space_group": "P-62m", "property": "Bader charges", "method": {"name": "r²SCAN, with Bader's analysis of the density", "program": "our DFT code", "known_error": "In our tests on over 100 crystals, our DFT code's and VASP's mean charges of an element differed by 0.01 e in the median, and by about 0.3 e at most, in perchlorates, where our DFT code's match a calculation with all the electrons."}, "notes": ["A Bader charge is not an oxidation state: in a salt it's usually smaller, and in an alloy it also counts how the atoms share the space.", "Our own script averages the atoms' charges, and gives any maximum of the density on a bond between two like atoms of a non-metal or metalloid to those atoms.", "Electrons between the atoms, as in an electride, count as an atom's unless the density has a maximum there.", "The values leave out spin–orbit coupling."], "values": {"mean_charges_e": {"La": 1.31, "Mg": 1.37, "Ir": -2.61, "In": -2.81}, "mean_basin_volumes_Å3": {"La": 23.5, "Mg": 8.2, "Ir": 37.6, "In": 46.4}}, "structure": {"cell": {"a": 7.569, "c": 4.365}, "sites": [["La", "3f", 0.4329, 0, 0], ["Mg", "3g", 0.7478, 0, 0.5], ["Ir", "2d", "1/3", "2/3", 0.5], ["In", "1a", 0, 0, 0]], "relaxed_in": "r²SCAN", "starting_structure": "a calculated one from the Open Quantum Materials Database"}, "ground_state": {"method": "r²SCAN", "program": "our DFT code", "energy_above_hull_meV_per_atom": 65, "magnetic_order": "none"}, "run_times": {"this_property": ["Our DFT code, r²SCAN single point with Bader charges (9 atoms, 588 k-points): 37 s on 4 vCPUs (AMD EPYC)."]}}